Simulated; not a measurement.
{"formula": "V6MoFe", "space_group": "P4/mmm", "property": "magnetic moments under pressure", "method": {"name": "r²SCAN, from cells of slightly less and more volume with the shape and atoms relaxed, at 0 K", "program": "dft", "known_error": "In our tests of r²SCAN on three strongly magnetic metals, the net moment's fall with pressure was within 12% of the measured one in two of them, but three times too small in YFe₂, and in 29 crystals whose d ln m/d ln V was 1 or more, another meta-GGA found no magnetic order in half, and typically differed by a factor of two in the rest."}, "notes": ["The remaining notes are on the crystal's structure and ground state.", "r²SCAN puts the magnetic metals Cr, Fe and Co too low in energy beside many of their compounds, so one that has been made can seem unstable, most of all where that element is among its competing phases.", "r²SCAN can give a metal moments that are too large, or that the real one lacks, and can choose the wrong order."], "values": {"log_moment_slope_with_log_volume": 7.52, "hydrostatic_bulk_modulus_GPa": 159}, "structure": {"cell": {"a": 4.203, "c": 5.987}, "sites": [["V", "1a", 0, 0, 0], ["V", "1d", 0.5, 0.5, 0.5], ["V", "4i", 0, 0.5, 0.2452], ["Mo", "1b", 0, 0, 0.5], ["Fe", "1c", 0.5, 0.5, 0]], "relaxed_in": "r²SCAN", "starting_structure": "a calculated one from the Open Quantum Materials Database"}, "ground_state": {"method": "r²SCAN", "program": "dft", "energy_above_hull_meV_per_atom": 32, "magnetic_order": "antiferromagnetic"}, "notes_on_the_results": {"notes": ["With 2% less and more volume (steps of 0.02 in ln V), and the shape and atoms relaxed, in the same magnetic order, the pressure changes by +3.32 and −3.03 GPa, which is a bulk modulus of 159 GPa. Each 1% of volume changes a by 0.35% and c by 0.30%.", "The integral of the spin density's size, which is 0.70 μB per atom, changes by −15.90% when squeezed and by +14.20% when stretched, so d ln m/d ln V is 7.52."]}, "run_times": {"this_property": ["r²SCAN relaxation in a fixed cell, 5 runs (16 atoms, 432 k-points, spin-polarised): from 26 s (2 steps) to 64 s (3 steps) on 16 vCPUs, summing to 2.9 min."]}}